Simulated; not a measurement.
{"formula": "Sr3GaO", "space_group": "Pm-3m", "property": "Bader charges", "method": {"name": "r²SCAN+rVV10, with Bader's analysis of the density", "program": "our DFT code", "known_error": "In our tests on over 100 crystals, our DFT code's and VASP's mean charges of an element differed by 0.01 e in the median, and by about 0.3 e at most, in perchlorates, where our DFT code's match a calculation with all the electrons."}, "notes": ["A Bader charge is not an oxidation state: in a salt it's usually smaller, and in an alloy it also counts how the atoms share the space.", "Our own script averages the atoms' charges, and gives any maximum of the density on a bond between two like atoms of a non-metal or metalloid to those atoms.", "Electrons between the atoms, as in an electride, count as an atom's unless the density has a maximum there.", "The remaining notes are on the crystal's structure and ground state.", "r²SCAN+rVV10 can give a metal moments that are too large, or that the real one lacks, and can choose the wrong order."], "caution": "The crystal's structure or ground state is in some doubt; see the notes after the results.", "structure": {"cell": {"a": 5.099}, "sites": [["Sr", "3c", 0, 0.5, 0.5], ["Ga", "1a", 0, 0, 0], ["O", "1b", 0.5, 0.5, 0.5]], "relaxed_in": "r²SCAN+rVV10", "starting_structure": "a calculated one from the Alexandria database"}, "values": {"mean_charges_e": {"Sr": 1.29, "Ga": -2.31, "O": -1.56}, "mean_basin_volumes_Å3": {"Sr": 21.1, "Ga": 52.7, "O": 16.5}}, "ground_state": {"method": "r²SCAN+rVV10", "program": "our DFT code", "energy_above_hull_meV_per_atom": 21, "magnetic_order": "antiferromagnetic"}, "notes_on_the_results": {"notes": ["The remaining notes are on the crystal's structure and ground state.", "In its magnetic order, a distortion strains the crystal by up to 1.4% and shifts atoms by up to 0.01 Å, which is averaged out in the structure that is given."]}, "run_times": {"this_property": ["Our DFT code, r²SCAN+rVV10 single point with Bader charges (20 atoms, 256 k-points, spin-polarised): 58 s on 16 vCPUs (AMD EPYC)."]}}